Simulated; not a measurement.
{"formula": "NaSc(SeO3)2", "space_group": "Pnma", "property": "the gap and the moments in a hybrid functional", "method": {"name": "a hybrid functional, starting from the crystal as relaxed in r²SCAN", "program": "dft", "settings": {"hybrid": "PBE0"}, "run_in": "PBE0", "as_run": ["The DFT code calculated the crystal as relaxed in r²SCAN, with no atom moved, in PBE0, which has 25% exact exchange at every range, with the rest of exchange and correlation from PBE."], "in_general": "Bands and any moments are made self-consistent in the hybrid from the ground state's magnetic order, with atoms held and without spin–orbit coupling. The less a crystal screens, the more exact exchange it needs. In our tests against 125 nonmagnetic solids' measured gaps, HSE06 was mostly nearer where PBE0 gave under 5 eV, which averaged 0.5 too wide. PBE0 was nearer above. Beyond 6.5 eV both fell short. The DFT code gives the levels and the moments, and our own scripts find the band edges among them."}, "notes": ["The DFT code calculated the crystal as relaxed in r²SCAN, with no atom moved, in PBE0, which has 25% exact exchange at every range, with the rest of exchange and correlation from PBE."], "values": {"band_gap_by_PBE0_in_eV": 6.13}, "structure": {"cell": {"a": 12.793, "b": 5.497, "c": 8.149}, "sites": [["Na", "4c", 0.1073, 0.25, 0.0129], ["Sc", "4c", 0.4008, 0.25, 0.2008], ["Se", "4c", 0.2081, 0.25, 0.4952], ["Se", "4c", 0.4293, 0.25, 0.7826], ["O", "4c", 0.336, 0.25, 0.4383], ["O", "4c", 0.476, 0.25, 0.9766], ["O", "8d", 0.0037, 0.5131, 0.1974], ["O", "8d", 0.2102, 0.0079, 0.625]], "relaxed_in": "r²SCAN", "starting_structure": "a measured one from the Crystallography Open Database"}, "notes_on_the_results": {"notes": ["Band gap (PBE0): 6.13 eV, indirect, from Γ to a point near k = (0, 0, 0.33). At their nearest, the two edges' k-points lie 0.26 Å⁻¹ apart. The least direct gap is 6.20 eV, at Γ. r²SCAN's own gap is 4.32 eV, from Γ to the zone-boundary point k = (0, 0, 0.5), and its least direct gap is 4.37 eV. Here k is in the reciprocal axes of the conventional cell."]}, "run_times": {"this_calculation": ["PBE0 single point with band energies (40 atoms, 18 k-points, bands at 6 k-points): 55 s on 32 vCPUs (Intel Xeon)."]}}